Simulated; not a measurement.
{"formula": "Sc2Ru2Si2C", "space_group": "C2/m", "property": "optical response and colour of a metal", "method": {"name": "r²SCAN", "program": "dft", "known_error": "In our tests on 21 metals, its reflectance near 633 nm missed the measured one by 4 percentage points in the median, but by 19 to 28 in copper, TiN and AuAl₂, and in an earlier test by 38 in VN."}, "notes": ["The spectrum is that of independent particles, without local fields or spin–orbit coupling. The free electrons' damping isn't calculated, but taken as 0.1 eV. The transitions between bands are smeared by 0.1 eV, and their lifetimes, which would smooth peaks and dips, are left out.", "A reflectance is a flat surface's at normal incidence, and the colour is that of its mirror reflection in daylight. They and ε are means over polarisations. The film is free-standing and has that mean ε, and the sunlight is AM1.5G. The sphere is far smaller than the wavelength, and a value for a range is a mean over photon energy.", "The lowest plasmon is taken as the first energy at which ε₁ rises through zero with an ε₂ under 2, or under 5 if that zero is sharp. The strongest peak of energy loss can lie far higher. Over 8 eV ε₁ often grazes zero, so the plasmon can be many eV wide, and another zero could have counted. Its energy hasn't been tested against measurement."], "values": {"unscreened_plasma_energy_of_free_electrons_eV": 3.06, "least_unscreened_plasma_energy_over_polarisations_eV": 2.66, "polarisation_of_plasmon_and_onset": "in the direction in which the crystal conducts best", "lowest_plasmon_eV": 18.92, "interband_onset_eV": null, "reflectance_percent": {"450 nm": 45, "550 nm": 49, "633 nm": 48, "650 nm": 48}, "permittivity_at_633_nm": {"ε1": 6.5, "ε2": 20}, "interband_ε2": {"0.5 eV": 31, "0.75 eV": 28, "1 eV": 35, "1.25 eV": 27, "1.5 eV": 19, "2 eV": 19, "3 eV": 14, "5 eV": 9.1}, "colour_CIELAB": {"L*": 75, "a*": 0, "b*": 3, "C*": 3}, "sunlight_absorbed_by_an_opaque_piece_percent": 49, "daylight_through_a_10_nm_film_percent": 26, "width_of_hyperbolic_range_eV": 0.0, "absorption_of_a_small_sphere_in_water_um2_per_um3": {"400 to 700 nm": 13, "700 to 1350 nm": 5.5}, "mean_interband_ε2_from_800_to_2500_nm": 28}, "structure": {"cell": {"a": 10.557, "b": 3.902, "c": 6.544, "beta": 127.9}, "sites": [["Sc", "4i", 0.4371, 0, 0.167], ["Ru", "4i", 0.2079, 0, 0.3073], ["Si", "4i", 0.1462, 0, 0.6077], ["C", "2a", 0, 0, 0]], "relaxed_in": "r²SCAN", "starting_structure": "a calculated one from the Alexandria database"}, "ground_state": {"method": "r²SCAN", "program": "dft", "energy_above_hull_meV_per_atom": 71, "magnetic_order": "none"}, "notes_on_the_results": {"notes": ["The free electrons' plasma energy is 3.06 eV (3.5 along b, 3.0 at 27° from a and 2.7 at 11° from c). The plasmon is given for light polarised in the direction in which the crystal conducts best. That polarisation's ε₁ first rises through zero at 0.62 eV, but with an ε₂ of 31 that is too damped to count as a plasmon. The lowest zero that is sharp, or has little loss, is the plasmon at 18.92 eV.", "Up to 8 eV, the mean ε₂ of the transitions between bands has a local peak of 35 at 1.0 eV. For light polarised in the direction in which the crystal conducts best, the ε₂ of the transitions between bands is already over 1 at 0.3 eV, the lowest energy that is looked at, so no onset is given. A clear window, in which it stays under 1 just above the plasmon, is looked for only where the plasmon lies under 5 eV.", "At 633 nm, by axis, ε is 3.5 + 17i along b, 7.5 + 28i at 62° from a and 8.5 + 14i at 24° from c. Depending on the polarisation, the reflectance runs from 41 to 57%, a contrast of 16 points.", "The absorption of a small sphere of it in water has no strong, clear peak between 0.5 and 5 eV, but rises to 48 μm² per μm³ by 5 eV. The sphere's plasmon needs ε₁ near −3.5 and a small ε₂.", "From 3.09 eV to 5.45 eV, ε₁ is negative for one polarisation and positive for another, and that is the widest of several such stretches. But to count as hyperbolic it has to be larger in size than ε₂ in both, and no such range is 0.05 eV wide. Within that stretch it comes nearest at 4.82 eV, where ε is −2.1 + 8.3i at 56° from a and 2.2 + 8.9i along b."]}, "run_times": {"this_property": ["r²SCAN single point with independent-particle optics (7 atoms, 576 k-points, 87 bands, k·p interpolation between the k-points): 81 s on 4 vCPUs (AMD EPYC)."]}}